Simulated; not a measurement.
{"film": "amorphous In–Ga oxide (In:Ga = 2:1)", "defect": "one added H", "method": "Plane-wave PAW DFT in VASP 6.6.1, with the potentials In_d, Ga_d_GW, Zn, O and H, at 450 eV, in a periodic amorphous cell of about 72 metal atoms, made self-consistent at the one k-point (¼, ¼, ¼). Each run begins with a rough one in PBEsol, which in a charged cell gives a BRMIX warning, as it starts from neutral atoms. Every run is a single point at a structure that r²SCAN relaxed in our DFT code, in a cell that a learned potential had quenched. A defect's structure is a minimum from a search about one site. It needn't be the lowest there, nor its charge the stable one. The cell has one defect for about 100 O, and a uniform background cancels any charge. Its O are matched to the perfect film's by the least movement, which also names any vacant site, and a distance from the defect is from the nearest of that site and its H. r²SCAN and LAK are meta-GGAs, and HSE06 is a screened hybrid. A quadrupole coupling, as NMR sees it, is C_Q = eQV_zz/h, where V_zz is the largest principal value in size of the electric field gradient at the nucleus, with the atoms at rest and no spin. η is that tensor's asymmetry, from 0 to 1, and near 1 the sign of C_Q means little. Q is 2.85783 for ²H, −25.58 for ¹⁷O, 772 for ¹¹⁵In, 107 for ⁷¹Ga and 122 for ⁶⁷Zn, in mb (Pyykkö, Mol. Phys. 116, 1328, 2018), the last good to 8%. The cores are frozen, so their polarisation is left out. The atoms described are any H, any hydroxyl's O, the nearest metal to any H on metal and, where electrons are trapped, the nearby metal or pair of metals whose spheres gain most s electrons in r²SCAN. Beside an H, those must also match the metals that hold the electrons in our DFT code. If that leaves no O or no metal, the most changed one is added, which is that within 4 Å whose 1s level the defect moves most, up or down. In, Ga and Zn count as bonded to O within 2.65, 2.35 and 2.5 Å, and to H within 2.45, 2.2 and 2.25, and H to O within 1.3.", "film's_making": "The film is modelled by 8 cubic, periodic and stoichiometric cells of 180 atoms, with no surface and no hydrogen of their own. A learned potential cooled each from a melt, at 10 K/ps from 1,900 to 700 K, at no pressure. r²SCAN relaxed the cells to zero pressure, though a cube keeps a shear stress of about 1 GPa, and aged them: it put a vacancy (neutral, and +2) or a proton at each O, or a hydride beside each metal atom, relaxed, undid that and relaxed again, and kept any form that was over 0.04 eV lower with no O–O or metal–metal bond. A wider search can still find lower ones. A sputtered or ALD film isn't made so, and its structure may differ.", "known_errors": "Against PySCF's r²SCAN with all electrons in 11 small molecules, the gradients at In, Ga and Zn were on average 10 to 12% too small with the usual potentials, and 2 to 4% with semicore ones, which free the next s and p shells. With either they were about 4% too small at O, and 3% too large at H. In four cells of amorphous InGaZnO₄, semicore potentials raised In's by 10%, Ga's by 9% and Zn's by 4%. No value here is corrected for that. In five defects' cells with the usual potentials, a cutoff of 600 eV or four k-points moved an element's in r²SCAN by under 1% on average. No larger cell was tried, and no second code has repeated a film.", "lab_check": "Against seven measured couplings of Zn, Ga and O in crystalline oxides and hydroxides, r²SCAN's median miss was 20%, which misses our bar of 15%, LAK's 20% and HSE06's 18%. r²SCAN's were 20 to 26% too small at three Ga, 43% at the one Zn, and up to 17% too large at three O. With semicore potentials, which we tried afterwards, its median miss was 18%. We found none at In or H, or in a film.", "series": "Quadrupole couplings: added H atoms in amorphous In–Ga oxide (In:Ga = 2:1)", "cell": {"name": "cell 8, site 99", "atoms_with_no_defect": "In48 Ga24 O108", "side_Å": 13.11, "film's_density_g/cm³": 6.44}, "charge": "−1", "hydrogen_is": "a hydroxyl", "atoms_within_4_Å_of_the_defect_or_described_below,_by_their_numbers_in_this_cell,_xyz_in_Å": "H 180: 0.00 0.00 0.00; O 123: -0.68 -0.27 -0.69; O 128: 1.19 0.31 0.85; Ga 60: 2.22 -0.94 -0.13; In 43: 1.50 2.02 -0.34; O 127: 2.06 0.25 -1.58; In 16: 0.42 -0.48 2.63; In 13: 0.07 -1.34 -2.40; O 86: -1.66 -0.59 2.15; In 2: -2.24 -1.67 0.31; In 18: -2.16 1.11 -1.52; O 121: 1.49 -2.41 -1.03; O 109: -0.22 2.68 -1.35; O 99: 1.10 -2.28 1.73; Ga 58: -2.15 1.34 1.85; O 129: -3.08 0.54 0.37; O 105: -0.49 1.47 3.13; In 27: -0.02 -3.50 0.30; O 77: -2.00 -0.63 -2.82; O 178: -1.57 3.05 1.40", "about_this_form": ["Its H is bonded as at charge +1, and metals nearby trap the two further electrons. Except in Ga-rich films with no In, such forms nearly always lie over their site's form at +1 in HSE06, even with the Fermi level at the conduction edge."], "nuclei": [{"nucleus": "²H of atom 180", "is": "a hydroxyl's H", "neighbours_(and_how_many_O_each_metal_has)": "nearest O at 1.006 and 1.50 Å; its O has In at 2.15 Å (5 O), In at 2.18 Å (7 O), In at 2.32 Å (5 O)", "C_Q_MHz": {"r²SCAN": 0.168, "LAK": 0.163, "HSE06": 0.168}, "η": {"r²SCAN": 0.02, "LAK": 0.03, "HSE06": 0.03}}, {"nucleus": "¹⁷O of atom 123", "is": "a hydroxyl's O", "neighbours_(and_how_many_O_each_metal_has)": "In at 2.15 Å (5 O), In at 2.18 Å (7 O), In at 2.32 Å (5 O); H at 1.006 Å", "from_the_defect_Å": 1.01, "in_the_perfect_film": "In at 2.00 Å (5 O), In at 2.04 Å (6 O), In at 2.19 Å (6 O)", "moved_from_there_Å": 2.01, "in_the_perfect_film_in_r²SCAN": {"C_Q_MHz": 4.64, "η": 0.55}, "C_Q_MHz": {"r²SCAN": -3.37, "LAK": -3.7, "HSE06": -3.41}, "η": {"r²SCAN": 0.68, "LAK": 0.61, "HSE06": 0.75}}, {"nucleus": "¹¹⁵In of atom 27", "is": "a metal with a share of the trapped electrons", "neighbours": "O at 2.18, 2.23, 2.24, 2.29 and 2.47 Å; nearest metal In at 2.87 Å", "from_the_defect_Å": 3.51, "in_the_perfect_film": "O at 2.04, 2.13, 2.17, 2.18, 2.20 and 2.38 Å; nearest metal Ga at 3.04 Å", "moved_from_there_Å": 0.29, "s_electrons_gained_in_r²SCAN": 0.11, "in_the_perfect_film_in_r²SCAN": {"C_Q_MHz": -225, "η": 0.97}, "C_Q_MHz": {"r²SCAN": 196, "LAK": -210, "HSE06": 210}, "η": {"r²SCAN": 0.93, "LAK": 0.95, "HSE06": 0.96}}, {"nucleus": "¹¹⁵In of atom 2", "is": "a metal with a share of the trapped electrons", "neighbours": "O at 2.17, 2.21, 2.26, 2.32 and 2.36 Å; nearest metal In at 2.87 Å", "from_the_defect_Å": 2.81, "in_the_perfect_film": "O at 2.00, 2.10, 2.14, 2.15 and 2.18 Å; nearest metal In at 3.15 Å", "moved_from_there_Å": 0.34, "s_electrons_gained_in_r²SCAN": 0.09, "in_the_perfect_film_in_r²SCAN": {"C_Q_MHz": 146, "η": 0.84}, "C_Q_MHz": {"r²SCAN": -187, "LAK": -206, "HSE06": -203}, "η": {"r²SCAN": 0.78, "LAK": 0.71, "HSE06": 0.74}}], "other_atoms_within_4_Å": {"columns": "the atom (and its neighbours), its distance from the defect in Å, C_Q in MHz in the perfect film in r²SCAN, the same here in r²SCAN, LAK and HSE06, and η here in r²SCAN", "rows": ["O 128 (In2Ga) 1.50 3.96 3.48 3.23 3.69 0.28", "Ga 60 (4 O, was 5 O) 2.42 21.4 21.1 21.3 21.8 0.59", "In 43 (5 O) 2.54 -186 -147 -145 -155 0.63", "O 127 (In2Ga, was In3Ga) 2.61 -2.97 -3.34 -3.11 -3.51 0.40", "In 16 (6 O) 2.71 170 -107 -106 -112 0.63", "In 13 (5 O, was 6 O) 2.75 -146 191 189 200 0.48", "O 86 (In3Ga) 2.78 -2.64 -2.19 2.09 -2.31 0.94", "In 18 (7 O, was 6 O) 2.86 340 260 258 272 0.16", "O 121 (In2Ga2) 3.01 -2.42 2.47 2.42 2.50 0.14", "O 109 (In4) 3.01 -1.55 -1.97 -1.84 -2.10 0.60", "O 99 (In2Ga, was In2Ga2) 3.07 2.85 4.05 3.75 4.25 0.33", "Ga 58 (5 O) 3.13 15.4 -15.0 -15.1 -15.7 0.71", "O 129 (In2Ga2, was In2Ga) 3.14 3.37 3.32 3.21 3.35 0.95", "O 105 (In3Ga) 3.49 1.62 1.48 1.35 1.60 0.90", "O 77 (In2Ga) 3.51 3.77 2.64 2.49 2.74 0.39", "O 178 (In2Ga) 3.71 -3.42 -4.32 -4.12 -4.49 0.61"]}, "run_times": ["r²SCAN ground state, with core levels and field gradients, in VASP, 2 runs (180 to 181 atoms): 670 to 966 s each on 16 vCPUs (AMD EPYC, Intel Xeon).", "LAK ground state, with core levels and field gradients, in VASP (181 atoms): 696 s on 16 vCPUs (Intel Xeon).", "HSE06 ground state, with core levels and field gradients, in VASP (181 atoms): 2,308 s on 16 vCPUs (Intel Xeon)."]}